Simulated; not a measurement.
{"series": "surface segregation, as the dopant changes (its sublattice: anion sites; crystal: GaN; face: (10-10); cover: none; strain: strained by +3.0% in its plane)", "what_changes": "the dopant", "about": "These values are gathered from the members' own records, and the series may have further members that aren't given here. A pair of members is compared in the methods that have both. The methods disagree on it if two put it in opposite orders, each by more than any stated margin, and it's otherwise too close to tell if one is within that margin. Signs are counted likewise. A percentage is null where the mean size is within the margin. Agreement between methods doesn't show that they're right.", "quantities": [{"quantity": "the segregation energy from a deep layer to the lowest site in the outermost layer of the atoms that it replaces, with any cover left in place, in eV", "methods_and_checks": ["Plane-wave PAW DFT on slabs in the DFT code, with no zero-point terms. The structures were relaxed with r²SCAN+rVV10, and any other method is a single point on those. This sort of step missed our check against measurements. Against 6 measured segregation enthalpies on Si(001) and Ge(001), r²SCAN+rVV10 was off by 0.29 eV on average (53% of their mean size), and too low in 4. On the same structures the error was 0.30 eV (53%) in HSE06-D3(BJ), 0.26 eV (47%) in rev-vdW-DF2, 0.28 eV (51%) in RPBE. Of 9 differences over 0.3 eV between those cases, r²SCAN+rVV10 had the right sign in 8, and was off by 0.39 eV (72%) on average. The references are all one laboratory's, from growth that may not have reached equilibrium, and no compound was checked. RPBE has no dispersion term, so can put a state that dispersion binds, as it does a large adsorbed molecule, far too high. The methods' agreement is therefore also counted without it. "], "members": [{"member": "C", "r²SCAN+rVV10": -0.75, "HSE06-D3(BJ)": -0.88, "rev-vdW-DF2": -0.56, "RPBE": -0.61}, {"member": "O", "note": "Its own record lists a doubt. On a finer k-mesh, r²SCAN+rVV10 gives -1.37 eV. The program warned of one of its states in HSE06-D3(BJ).", "r²SCAN+rVV10": -1.53, "HSE06-D3(BJ)": -1.73, "rev-vdW-DF2": -1.24, "RPBE": -1.25}], "agreement": {"margin": 0.03, "all methods but RPBE": {"on_each_member's_sign": {"agree": 2, "disagree": 0}, "on_each_pair's_order": {"agree": 1, "disagree": 0}}, "all methods": {"on_each_member's_sign": {"agree": 2, "disagree": 0}, "on_each_pair's_order": {"agree": 1, "disagree": 0}}, "HSE06-D3(BJ) against r²SCAN+rVV10": {"on_each_member's_sign": {"agree": 2, "disagree": 0}, "on_each_pair's_order": {"agree": 1, "disagree": 0}, "mean_difference": -0.165, "mean_absolute_difference_as_percent_of_the_mean_size": 14.5, "mean_absolute_difference_in_changes_between_members_as_percent_of_their_mean_size": 9.0}, "rev-vdW-DF2 against r²SCAN+rVV10": {"on_each_member's_sign": {"agree": 2, "disagree": 0}, "on_each_pair's_order": {"agree": 1, "disagree": 0}, "mean_difference": 0.24, "mean_absolute_difference_as_percent_of_the_mean_size": 21.1, "mean_absolute_difference_in_changes_between_members_as_percent_of_their_mean_size": 12.8}, "RPBE against r²SCAN+rVV10": {"on_each_member's_sign": {"agree": 2, "disagree": 0}, "on_each_pair's_order": {"agree": 1, "disagree": 0}, "mean_difference": 0.21, "mean_absolute_difference_as_percent_of_the_mean_size": 18.4, "mean_absolute_difference_in_changes_between_members_as_percent_of_their_mean_size": 17.9}}}, {"quantity": "the segregation energy from a deep layer to the lowest site in the second outermost layer of the atoms that it replaces, with any cover left in place, in eV", "methods_and_checks": ["Plane-wave PAW DFT on slabs in the DFT code, with no zero-point terms. The structures were relaxed with r²SCAN+rVV10, and any other method is a single point on those. This sort of step missed our check against measurements. Against 6 measured segregation enthalpies on Si(001) and Ge(001), r²SCAN+rVV10 was off by 0.29 eV on average (53% of their mean size), and too low in 4. On the same structures the error was 0.30 eV (53%) in HSE06-D3(BJ), 0.26 eV (47%) in rev-vdW-DF2, 0.28 eV (51%) in RPBE. Of 9 differences over 0.3 eV between those cases, r²SCAN+rVV10 had the right sign in 8, and was off by 0.39 eV (72%) on average. The references are all one laboratory's, from growth that may not have reached equilibrium, and no compound was checked. RPBE has no dispersion term, so can put a state that dispersion binds, as it does a large adsorbed molecule, far too high. The methods' agreement is therefore also counted without it. "], "members": [{"member": "C", "r²SCAN+rVV10": -0.56, "HSE06-D3(BJ)": -0.65, "rev-vdW-DF2": -0.47, "RPBE": -0.51}, {"member": "O", "note": "Its own record lists a doubt. On a finer k-mesh, r²SCAN+rVV10 gives -0.16 eV. The program warned of one of its states in HSE06-D3(BJ).", "r²SCAN+rVV10": -0.32, "HSE06-D3(BJ)": -0.47, "rev-vdW-DF2": -0.11, "RPBE": -0.13}], "agreement": {"margin": 0.03, "all methods but RPBE": {"on_each_member's_sign": {"agree": 2, "disagree": 0}, "on_each_pair's_order": {"agree": 1, "disagree": 0}}, "all methods": {"on_each_member's_sign": {"agree": 2, "disagree": 0}, "on_each_pair's_order": {"agree": 1, "disagree": 0}}, "HSE06-D3(BJ) against r²SCAN+rVV10": {"on_each_member's_sign": {"agree": 2, "disagree": 0}, "on_each_pair's_order": {"agree": 1, "disagree": 0}, "mean_difference": -0.12, "mean_absolute_difference_as_percent_of_the_mean_size": 27.3, "mean_absolute_difference_in_changes_between_members_as_percent_of_their_mean_size": 25.0}, "rev-vdW-DF2 against r²SCAN+rVV10": {"on_each_member's_sign": {"agree": 2, "disagree": 0}, "on_each_pair's_order": {"agree": 1, "disagree": 0}, "mean_difference": 0.15, "mean_absolute_difference_as_percent_of_the_mean_size": 34.1, "mean_absolute_difference_in_changes_between_members_as_percent_of_their_mean_size": 50.0}, "RPBE against r²SCAN+rVV10": {"on_each_member's_sign": {"agree": 2, "disagree": 0}, "on_each_pair's_order": {"agree": 1, "disagree": 0}, "mean_difference": 0.12, "mean_absolute_difference_as_percent_of_the_mean_size": 27.3, "mean_absolute_difference_in_changes_between_members_as_percent_of_their_mean_size": 58.3}}}]}